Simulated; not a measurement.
{"formula": "Ti5Ga3", "space_group": "P6_3/mcm", "property": "relaxed structure and formation energy", "method": {"name": "r²SCAN", "program": "dft", "known_error": "On alloys and other crystals with few anions or none in our tests, it missed measured formation enthalpies by 0.05 eV per atom and volumes by 1.5% on average. Its competing phases and elements may have used one too. Put on one zero, their energies agreed within 0.13 meV per atom in nine of ten, but about one magnetic run in fifty ended in another state."}, "notes": ["A learned potential took the relaxation's first steps, and DFT finished it. No distortion of lower symmetry was looked for, except any that an order of spins or orbitals brings, so the crystal may be unstable against one.", "The hull is built from a list of measured and predicted phases of these elements, in the same method. Most of those were relaxed by a learned potential and then loosely by DFT, which in a few left the potential's cell as it was.", "In our tests the cohesive energies of 22 transition metals missed by 0.4 eV per atom on average, and a compound carries its elements' errors in proportion.", "The states at the Fermi level are averaged over about 0.1 eV.", "A label such as Ti1 counts that element's sites, in the structure's order.", "The formation energy is relative to ω-Ti (lower in r²SCAN than its usual form) and α-Ga.", "A real form can lie above another if it is made at high pressure or temperature. DFT can also misrank two forms, as r²SCAN puts rutile above anatase, and hcp Co above bcc.", "r²SCAN can give a metal moments that are too large, or that the real one lacks, and can choose the wrong order."], "values": {"formation_energy_eV_per_atom": -0.481, "energy_above_hull_meV_per_atom": 26, "cohesive_energy_eV_per_atom": 4.47, "band_gap_eV": 0.0, "states_at_fermi_level_per_eV_per_atom": 0.47, "unenhanced_sommerfeld_coefficient_mJ_per_K2_per_mol_of_atoms": 1.12, "density_g_per_cm3": 5.66, "volume_Å3_per_atom": 16.45, "magnetic_order": "ferromagnetic", "kind_of_order_is_decided_in_this_method": true, "net_moment_μB_per_formula_unit": 1.77, "dimensions_of_bonding": 3, "is_polar": false, "nearest_neighbours_Å": {"Ti–Ga": 2.6, "Ti–Ti": 2.65}, "neighbours": {"Ti1": "8 Ti (2 at 2.65 and 6 at 3.23 Å) and 6 Ga at 2.68 Å", "Ti2": "5 Ga (2 at 2.60, 1 at 2.78 and 2 at 2.90 Å) and 10 Ti (2 at 3.13, 4 at 3.21 and 4 at 3.23 Å)", "Ga": "9 Ti at 2.60 to 2.90 Å and 2 Ga at 3.10 Å"}, "lowest_mixture_of_other_formulas": [{"formula": "Ti2Ga", "space_group": "P6_3/mmc", "share_of_atoms": 0.75, "formation_energy_eV_per_atom": -0.46, "structure_is_from": "the Materials Project"}, {"formula": "TiGa", "space_group": "P4/mmm", "share_of_atoms": 0.25, "formation_energy_eV_per_atom": -0.527, "structure_is_from": "the Materials Project"}], "energy_above_that_mixture_meV_per_atom": -5}, "measured": ["Measured: volume 16.55 Å³/atom (diffraction)."], "structure": {"cell": {"a": 7.572, "c": 5.303}, "sites": [["Ti", "4d", "1/3", "2/3", 0], ["Ti", "6g", 0.239, 0, 0.25], ["Ga", "6g", 0.6059, 0, 0.25]], "relaxed_in": "r²SCAN", "before_relaxation": {"source": "a calculated one from the Materials Project", "space_group": "P6_3/mcm", "cell": {"a": 7.577, "c": 5.302}, "sites": [["Ti", "4d", "1/3", "2/3", 0], ["Ti", "6g", 0.2381, 0, 0.25], ["Ga", "6g", 0.6056, 0, 0.25]]}}, "notes_on_the_results": {"notes": ["The crystal lies 26 meV per atom above another structure of this formula, one from the Materials Project in space group I4/mcm. That structure has a formation energy of −0.507 eV per atom and 16.2 Å³ per atom, and is listed with 16 atoms in its primitive cell. On its own mesh of k-points, that structure's gap is zero in r²SCAN. The Materials Project or the COD lists a sample in that space group.", "The relaxed crystal is itself among the listed phases, one from the Materials Project, and the Materials Project or the COD lists a sample in its space group."]}, "run_times": {"relaxation_and_ground_state": ["r²SCAN single point, 5 runs (16 atoms): from 12 s (175 k-points, light settings) to 60 s (175 k-points, spin-polarised, light settings) on 4 vCPUs, summing to 2.1 min.", "r²SCAN single point, 11 runs (spin-polarised): from 11 s (16 atoms, 252 k-points, light settings) to 2.9 min (32 atoms, 240 k-points) on 16 vCPUs (AMD EPYC), summing to 10 min.", "r²SCAN relaxation, 3 runs (spin-polarised): from 14 s (16 atoms, 175 k-points, 4 steps) to 4.8 min (32 atoms, 240 k-points, 4 steps) on 16 vCPUs, summing to 6.3 min.", "r²SCAN single point, 4 runs (spin-polarised, light settings): from 16 s (16 atoms, 175 k-points) to 2.0 min (32 atoms, 144 k-points) on 16 vCPUs (AMD EPYC), summing to 6.0 min.", "r²SCAN single point (16 atoms, 175 k-points, spin-polarised, light settings): 2.6 min on 4 vCPUs (Intel Xeon).", "r²SCAN single point with band energies (16 atoms, 480 k-points, bands at 104 k-points, spin-polarised): 21 s on 16 vCPUs (AMD EPYC).", "Together these used 6.3 vCPU-hours."]}}